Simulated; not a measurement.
{"formula": "Sr3Ni4Al2", "space_group": "C2/m", "property": "electric field gradients and quadrupole couplings", "method": {"name": "r²SCAN", "program": "our DFT code", "known_error": "In our tests on 74 crystals, 83 quadrupole couplings of various elements lay typically 10% from the measured ones, and within 25% four times in five, though small ones can be far off."}, "notes": ["The gradients are for atoms at rest. Vzz is the tensor's principal value of largest size. A coupling is the size of eQVzz/h, for the isotope's tabulated quadrupole moment Q (Stone, IAEA, INDC(NDS)-0833, 2021). A site's number counts its element's sites in the structure's order."], "caution": "Some of these results are doubtful; see the notes after them.", "structure": {"cell": {"a": 11.029, "b": 4.147, "c": 8.603, "beta": 101.36}, "sites": [["Sr", "2a", 0, 0, 0], ["Sr", "4i", 0.3811, 0, 0.6151], ["Ni", "4i", 0.1049, 0, 0.6642], ["Ni", "4i", 0.2546, 0, 0.9177], ["Al", "4i", 0.3174, 0, 0.2054]], "relaxed_in": "r²SCAN", "starting_structure": "a calculated one from the Alexandria database"}, "values": {"sites": {"Sr1": {"Vzz_1e21_V_per_m2": -11.2, "asymmetry": 0.15, "isotope": "87Sr", "quadrupole_coupling_size_MHz": 82.7, "highest_NQR_line_MHz": 13.8}, "Sr2": {"Vzz_1e21_V_per_m2": -4.81, "asymmetry": 0.28, "isotope": "87Sr", "quadrupole_coupling_size_MHz": 35.5, "highest_NQR_line_MHz": 5.87}, "Ni1": {"Vzz_1e21_V_per_m2": -2.24, "asymmetry": 0.58, "isotope": "61Ni", "quadrupole_coupling_size_MHz": 8.77, "highest_NQR_line_MHz": 4.62}, "Ni2": {"Vzz_1e21_V_per_m2": 3.42, "asymmetry": 0.06, "isotope": "61Ni", "quadrupole_coupling_size_MHz": 13.4, "highest_NQR_line_MHz": 6.7}, "Al": {"Vzz_1e21_V_per_m2": 3.49, "asymmetry": 0.35, "Vzz_axis": "at 84° to its shortest bond (to Ni)", "isotope": "27Al", "quadrupole_coupling_size_MHz": 12.4, "highest_NQR_line_MHz": 3.62}}}, "ground_state": {"method": "r²SCAN", "program": "our DFT code", "energy_above_hull_meV_per_atom": 112, "magnetic_order": "none"}, "notes_on_the_results": {"notes": ["By Löwdin's projections, Al's p orbital along the axis of Vzz holds 0.82 electrons, and the two across it 0.86 each on average. These counts move charge from anions to cations, so they compare only between sites with like neighbours, and to about 0.03 electron. In our tests an imbalance of under 0.2 electron followed the gradient poorly.", "The gradient at Ni1 and Ni2 is less sure than the known error says. In our repeats of gradients over 0.3 × 10²¹ V/m² that passed our other checks, our DFT code's and VASP's sizes differed by over a quarter at 17 of 48 sites of Ni and 12 of 44 of Ir, against 4% of all others.", "At Sr1, Sr2, Ni1 and Ni2, a coarser mesh of k-points may change the gradient by up to a quarter, or by 0.04 × 10²¹ V/m² where it is small."]}, "run_times": {"this_property": ["Our DFT code, r²SCAN single point with electric field gradients, 2 runs (9 atoms): 19 s (1,080 k-points) and 64 s (2,430 k-points) on 16 vCPUs.", "Our DFT code, r²SCAN single point (9 atoms, 480 k-points): 20 s on 16 vCPUs (Intel Xeon).", "Together these used 27 vCPU-minutes."]}}